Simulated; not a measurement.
{"material": "amorphous SiO₂/largely crystalline HfO₂ with an oxide layer of Sc", "family": "dipole layers between amorphous silica and largely crystalline hafnia", "design": {"dopant": "Sc", "codopant": null, "share": 50}, "added_cations_1e14_per_cm2": {"Sc": 7.26}, "method": "Learned potentials made this structure. NEP89 quenched the two films, and PET-MAD relaxed them, and then, with every mass set to 25 u, melted the middle of the stack at 5000 K, held it at 3200 K for 4.5 ps, cooled it to 1400 K in 9 ps and then to 100 K, and relaxed it. r²SCAN at 500 eV (PAW, Γ point, dipole correction) then relaxed it for up to 12 steps, towards 0.12 eV/Å. Atoms tagged 0 stayed where the potentials put them, and those tagged 2 moved as one body. The undoped stacks' and crystalline oxides' values were calculated beforehand in the DFT code, with the same PAW files. A threshold shift is the vacuum step of a blank, which is the same stack with a layer of HfO₂, less this stack's.", "check_against_measurements": "This method missed its check: for six elements, differences between mean shifts were 0.32 V off, where 0.25 was allowed and predicting no change gives 0.44. That supports a large change's direction, and not its size. The other quantities are unchecked. Measured with Sc alone, in other stacks: −0.05 V for a whole film of its oxide, with fixed charge taken out (Adachi et al., ECS Transactions 11(4), 157, 2007).", "limits": "There is no silicon channel, gate metal or fixed charge, and the layer was put at the interface by hand. The potentials have no explicit long-range electrostatics. PET-MAD's energies favour large dipoles more than r²SCAN's do, so it probably exaggerates differences between layers. The slab's free faces can set its gap. The melt's height is fixed by an assumed volume for each oxide, which the added thickness mostly repeats.", "note": "This is one small glass. Its step scatters from glass to glass by 0.6 to 1.2 V, depending on the layer, so only the mean of many is a prediction. A state's shares are as the DFT code divides it among the atoms, and another division would give other shares.", "zero_of_the_shifts": "The blank only adds HfO₂ to HfO₂, which should shift nothing, yet its vacuum step lies 0.26 ± 0.05 V from that of the stack with no layer, for an unknown cause. So the zero of these shifts is unsure by about that much, and those from the blank were mostly more negative than the measured ones. This layer's mean shift is negative from the blank and positive from the stack with no layer, so the calculation doesn't show which way it moves a threshold.", "threshold_shift_of_all_cells_V": {"mean": -0.062, "standard_error": 0.065, "cells": 127, "mean_from_the_stack_with_no_layer": 0.209}, "r2SCAN": {"vacuum_step_hafnia_less_silica_eV": -1.609, "slab_gap_eV": 4.088, "highest_filled_state_shares": {"Si": 0.0, "O": 0.94, "Hf": 0.06, "Sc": 0.0}, "lowest_empty_state_shares": {"Si": 0.0, "O": 0.44, "Hf": 0.55, "Sc": 0.0}, "threshold_shift_V": -0.303, "largest_force_left_eV_per_angstrom": 0.086, "dopants": {"Sc": {"effective_coordination_number": 4.7, "oxygen_bond_angstrom": 2.063, "share_of_its_oxygens_on_Si": 0.63, "share_of_its_oxygens_on_Hf": 0.5}}, "Si_O_Si_bridges": 38, "oxygens_on_one_Si": 20, "O_O_bonds": 0}, "structure_from_the_learned_potentials": {"cell_angstrom": [10.5, 10.5, 29.0], "elements": "Si Si O O O O Si Si O Si Si Si O O Si O O O O O Si Si Si O Si Si O O Si Si O Si O O O O O Si Si O O O O O O O O O O O Si O Si O O O Si O O O Si O O O O O O O O Si Si O O O O O O O O Hf Hf O Hf Hf O O Hf O O Hf Hf O O O Hf O O O O O O O Hf O O Hf Hf Hf Hf O O Hf Hf O O O Hf Hf O O O O O O Hf O O Hf Hf O O O O Hf O O Hf O O O Hf O Hf O O O Sc Sc O O Sc O O O O O O Sc Sc O O Sc Sc Sc", "tags": "01010001011101111101010101100000111011110001101110110101101000011001101012222211222222211221121212121111111222211221222111212212121221111122111111111111111111111111", "positions_angstrom": [[0.085, 1.847, 6.47], [0.992, 8.088, 9.503], [5.733, 1.923, 9.133], [1.546, 2.55, 11.599], [9.48, 2.924, 5.839], [9.494, 8.159, 6.41], [8.336, 3.964, 6.466], [3.926, 10.177, 12.605], [6.788, 7.422, 6.18], [3.144, 2.254, 11.448], [6.807, 2.316, 10.283], [9.136, 3.882, 16.826], [6.843, 3.628, 5.891], [3.101, 6.872, 11.809], [4.556, 7.43, 11.406], [7.559, 3.5, 16.964], [5.614, 6.255, 11.896], [9.262, 7.48, 13.13], [8.656, 5.58, 6.362], [7.246, 9.314, 13.191], [0.212, 9.227, 6.761], [0.441, 3.765, 11.503], [4.4, 2.756, 8.738], [10.191, 2.752, 17.211], [8.275, 7.118, 6.842], [8.71, 7.199, 9.977], [1.2, 8.801, 10.918], [4.267, 8.167, 5.399], [3.259, 9.254, 6.149], [3.869, 7.798, 8.517], [1.657, 8.867, 6.038], [5.261, 3.991, 6.152], [9.408, 2.035, 14.668], [8.029, 6.01, 10.881], [3.351, 5.14, 13.742], [4.216, 2.88, 5.527], [4.946, 0.353, 13.678], [1.93, 0.19, 16.213], [6.816, 5.117, 11.508], [3.627, 3.093, 10.127], [1.594, 2.156, 5.921], [10.28, 0.24, 6.274], [2.362, 7.375, 8.945], [4.778, 7.757, 9.849], [2.582, 9.786, 13.375], [8.092, 7.309, 8.462], [8.286, 1.821, 9.775], [3.532, 0.669, 11.352], [1.166, 3.612, 14.541], [3.715, 9.208, 7.72], [10.113, 3.408, 14.258], [8.49, 8.565, 10.875], [5.203, 6.975, 6.078], [6.605, 3.96, 10.4], [8.313, 3.641, 8.046], [9.752, 9.935, 13.006], [8.596, 8.885, 12.476], [0.012, 2.103, 8.072], [10.302, 6.97, 9.717], [4.516, 6.73, 7.518], [3.172, 1.799, 6.198], [5.078, 5.465, 5.452], [3.427, 1.845, 7.809], [1.258, 5.132, 11.914], [10.152, 3.648, 10.084], [3.462, 0.288, 5.642], [4.916, 3.97, 7.764], [3.91, 2.717, 12.821], [6.545, 1.673, 11.712], [9.313, 2.744, 8.94], [2.262, 5.982, 12.886], [0.502, 9.185, 8.38], [0.985, 2.324, 19.637], [4.368, 4.265, 21.788], [1.891, 2.51, 23.546], [4.7, 6.014, 23.6], [9.95, 2.507, 23.601], [1.891, 6.012, 23.547], [1.532, 7.059, 13.927], [8.867, 6.914, 14.946], [3.257, 9.511, 22.073], [7.14, 9.513, 23.545], [5.845, 7.76, 23.175], [0.594, 4.257, 23.176], [4.368, 0.762, 21.789], [1.84, 7.762, 21.588], [0.593, 7.758, 23.175], [0.391, 6.151, 19.954], [4.431, 5.892, 16.11], [0.596, 0.758, 23.176], [8.508, 9.51, 22.073], [6.942, 6.327, 15.043], [7.893, 6.053, 20.056], [9.62, 0.759, 21.788], [5.408, 1.09, 19.872], [7.09, 7.758, 21.588], [6.398, 2.458, 18.927], [1.891, 9.51, 23.546], [3.096, 9.229, 19.761], [7.142, 6.013, 23.548], [9.154, 0.156, 17.218], [5.816, 9.694, 19.481], [7.456, 4.299, 19.177], [5.847, 5.116, 18.26], [3.734, 2.284, 19.985], [1.728, 7.526, 19.514], [0.261, 4.243, 19.631], [3.256, 6.014, 22.073], [5.843, 0.761, 23.176], [4.699, 9.511, 23.6], [7.138, 2.51, 23.545], [5.791, 2.443, 16.831], [9.282, 8.731, 17.667], [9.951, 6.008, 23.598], [1.84, 4.261, 21.59], [6.604, 1.141, 15.494], [8.507, 2.508, 22.074], [8.507, 6.009, 22.073], [4.697, 2.514, 23.601], [8.492, 9.125, 19.62], [3.97, 3.396, 17.266], [1.443, 0.742, 17.683], [9.618, 4.257, 21.789], [8.905, 2.852, 19.833], [3.257, 2.513, 22.073], [7.09, 0.76, 21.589], [9.375, 4.589, 15.317], [5.842, 4.262, 23.177], [3.73, 5.368, 18.117], [7.088, 4.262, 21.59], [5.12, 7.463, 18.564], [1.84, 0.763, 21.588], [9.618, 7.76, 21.786], [6.934, 7.865, 19.58], [4.559, 0.855, 17.932], [0.581, 8.692, 18.38], [2.587, 2.307, 18.366], [1.93, 4.286, 18.377], [4.369, 7.763, 21.787], [9.95, 9.508, 23.6], [4.224, 9.242, 18.106], [2.68, 1.452, 15.584], [6.018, 6.86, 16.774], [8.356, 8.803, 15.549], [9.246, 4.873, 18.134], [0.731, 9.864, 15.435], [9.375, 0.145, 15.085], [1.004, 8.865, 12.816], [2.898, 9.407, 16.512], [3.246, 6.076, 19.959], [1.648, 7.785, 16.011], [2.552, 7.01, 17.634], [6.752, 4.348, 12.954], [7.744, 7.359, 17.759], [4.737, 8.83, 12.17], [9.807, 3.676, 12.685], [10.268, 7.238, 16.312], [5.343, 5.246, 14.194], [5.919, 2.161, 13.455], [5.234, 3.399, 15.028], [5.465, 8.732, 16.334], [6.27, 9.777, 14.829], [3.046, 3.178, 14.66], [10.035, 1.36, 18.608]]}, "structure_after_r2SCAN": {"cell_angstrom": [10.5, 10.5, 29.0], "elements": "Si Si O O O O Si Si O Si Si Si O O Si O O O O O Si Si Si O Si Si O O Si Si O Si O O O O O Si Si O O O O O O O O O O O Si O Si O O O Si O O O Si O O O O O O O O Si Si O O O O O O O O Hf Hf O Hf Hf O O Hf O O Hf Hf O O O Hf O O O O O O O Hf O O Hf Hf Hf Hf O O Hf Hf O O O Hf Hf O O O O O O Hf O O Hf Hf O O O O Hf O O Hf O O O Hf O Hf O O O Sc Sc O O Sc O O O O O O Sc Sc O O Sc Sc Sc", "tags": "01010001011101111101010101100000111011110001101110110101101000011001101012222211222222211221121212121111111222211221222111212212121221111122111111111111111111111111", "positions_angstrom": [[0.085, 1.847, 6.47], [1.01, 8.108, 9.505], [5.733, 1.923, 9.133], [1.526, 2.57, 11.537], [9.48, 2.924, 5.839], [9.494, 8.159, 6.41], [8.336, 3.964, 6.466], [3.805, 10.192, 12.551], [6.788, 7.422, 6.18], [3.121, 2.264, 11.404], [6.839, 2.307, 10.236], [9.126, 3.869, 16.604], [6.843, 3.628, 5.891], [3.116, 6.769, 11.574], [4.552, 7.426, 11.339], [7.601, 3.354, 16.7], [5.637, 6.252, 11.8], [9.436, 7.642, 12.934], [8.656, 5.58, 6.362], [7.103, 8.982, 12.958], [0.212, 9.227, 6.761], [0.439, 3.795, 11.421], [4.4, 2.756, 8.738], [10.266, 2.89, 17.187], [8.275, 7.118, 6.842], [8.752, 7.21, 9.932], [1.212, 8.842, 10.914], [4.267, 8.167, 5.399], [3.259, 9.254, 6.149], [3.869, 7.798, 8.517], [1.657, 8.867, 6.038], [5.261, 3.991, 6.152], [9.547, 2.168, 14.703], [8.082, 6.042, 10.868], [3.359, 5.154, 13.556], [4.216, 2.88, 5.527], [4.881, 0.332, 13.595], [1.797, 0.194, 16.03], [6.859, 5.121, 11.41], [3.636, 3.126, 10.117], [1.594, 2.156, 5.921], [10.28, 0.24, 6.274], [2.362, 7.375, 8.945], [4.821, 7.843, 9.816], [2.435, 9.95, 13.327], [8.092, 7.309, 8.462], [8.313, 1.791, 9.754], [3.502, 0.677, 11.272], [1.219, 3.792, 14.43], [3.715, 9.208, 7.72], [10.179, 3.52, 14.154], [8.507, 8.631, 10.707], [5.203, 6.975, 6.078], [6.669, 3.957, 10.314], [8.313, 3.641, 8.046], [9.519, 10.124, 12.862], [8.541, 8.941, 12.296], [0.012, 2.103, 8.072], [10.34, 6.973, 9.706], [4.516, 6.73, 7.518], [3.172, 1.799, 6.198], [5.078, 5.465, 5.452], [3.427, 1.845, 7.809], [1.209, 5.176, 11.819], [10.137, 3.695, 10.025], [3.462, 0.288, 5.642], [4.916, 3.97, 7.764], [3.886, 2.696, 12.78], [6.59, 1.622, 11.644], [9.313, 2.744, 8.94], [2.263, 6.019, 12.73], [0.502, 9.185, 8.38], [1.014, 2.343, 19.392], [4.38, 4.225, 21.464], [1.903, 2.47, 23.222], [4.712, 5.975, 23.276], [9.962, 2.468, 23.276], [1.904, 5.972, 23.222], [1.592, 7.145, 13.75], [8.838, 6.998, 14.678], [3.269, 9.472, 21.749], [7.152, 9.473, 23.22], [5.857, 7.721, 22.85], [0.606, 4.217, 22.851], [4.38, 0.723, 21.465], [1.852, 7.722, 21.263], [0.605, 7.718, 22.85], [0.405, 6.112, 19.606], [4.451, 5.824, 15.845], [0.608, 0.718, 22.852], [8.52, 9.471, 21.749], [6.943, 6.333, 14.776], [7.863, 6.034, 19.753], [9.632, 0.719, 21.464], [5.379, 1.02, 19.551], [7.102, 7.718, 21.263], [6.358, 2.425, 18.674], [1.903, 9.47, 23.222], [3.114, 9.193, 19.448], [7.154, 5.973, 23.223], [9.105, 0.22, 17.049], [5.838, 9.641, 19.118], [7.424, 4.254, 18.951], [5.878, 5.05, 17.937], [3.715, 2.219, 19.633], [1.748, 7.481, 19.208], [0.251, 4.218, 19.197], [3.269, 5.974, 21.749], [5.855, 0.721, 22.851], [4.711, 9.471, 23.276], [7.15, 2.47, 23.221], [5.832, 2.359, 16.585], [9.281, 8.757, 17.385], [9.963, 5.969, 23.274], [1.852, 4.221, 21.266], [6.756, 1.061, 15.186], [8.519, 2.468, 21.75], [8.52, 5.969, 21.748], [4.709, 2.474, 23.277], [8.531, 9.125, 19.351], [4.004, 3.348, 16.983], [1.337, 0.648, 17.54], [9.63, 4.217, 21.465], [8.864, 2.789, 19.557], [3.27, 2.473, 21.749], [7.102, 0.72, 21.264], [9.378, 4.666, 15.149], [5.854, 4.222, 22.852], [3.754, 5.32, 17.826], [7.1, 4.222, 21.266], [5.138, 7.385, 18.294], [1.852, 0.723, 21.264], [9.631, 7.72, 21.462], [6.948, 7.856, 19.275], [4.606, 0.779, 17.589], [0.618, 8.603, 17.998], [2.538, 2.265, 18.01], [1.954, 4.269, 18.014], [4.381, 7.723, 21.462], [9.962, 9.468, 23.276], [4.228, 9.169, 17.777], [2.523, 1.566, 15.595], [6.039, 6.774, 16.525], [8.309, 8.861, 15.327], [9.123, 4.915, 17.869], [0.578, 9.908, 15.246], [9.186, 0.298, 14.96], [0.841, 9.006, 12.783], [2.833, 9.45, 16.241], [3.247, 6.03, 19.649], [1.597, 7.809, 15.828], [2.626, 7.015, 17.34], [6.795, 4.325, 12.829], [7.753, 7.386, 17.463], [4.551, 8.776, 12.211], [9.805, 3.683, 12.595], [10.209, 7.233, 16.039], [5.357, 5.233, 13.96], [5.9, 2.106, 13.34], [5.287, 3.368, 14.855], [5.416, 8.635, 16.06], [6.239, 9.667, 14.579], [3.079, 3.278, 14.631], [10.024, 1.326, 18.492]]}, "run_times": ["melt and quench of 2 cells with the learned potential PET-MAD, 64 runs (164 atoms): 3,988 to 5,623 s each on 4 vCPUs (AMD EPYC).", "r²SCAN relaxation, 127 runs (164 atoms): 100 to 1,087 s each on 16 vCPUs (AMD EPYC, Intel Xeon).", "HSE06 single point, 4 runs (164 atoms): 388 to 533 s each on 16 vCPUs (AMD EPYC)."]}